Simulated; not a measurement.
{"material": "amorphous Fe₇₃B₂₀Ni₇", "nominal_atomic_percent": {"B": 20.0, "Fe": 73.0, "Ni": 7.0}, "how_its_cells_were_made": "The learned potential PET-OMat-S 1.0 cooled 4 melts of about 100 atoms (starting temperature 2400 to 2600 K) at 66 to 71 K/ps, with its pressure corrected to DFT's, to 45% of their starting temperature, and then to 300 K in a few ps. VASP, in r²SCAN at one k-point, with collinear spin from a ferromagnetic start, then relaxed each glass's atoms and volume at 0 K. So fast a quench leaves more disorder than a real glass has, and the composition may really crystallise or unmix.", "cell": "Number 3 of 4. One cell's values scatter about the glass's.", "atoms_in_the_cell": {"B": 20, "Fe": 73, "Ni": 7}, "structure": {"method": "A learned potential's quench, relaxed in r²SCAN by VASP.", "cubic_cell_side_angstrom": 10.161, "positions_angstrom": {"B": [[6.71, 3.84, 9.14], [2.14, 1.57, 6.9], [2.5, 2.47, 2.56], [1.15, 5.89, 9.22], [1.86, 2.8, 8.11], [7.74, 6.19, 0.85], [4.01, 4.58, 0.2], [6.29, 8.31, 3.05], [5.92, 9.6, 1.95], [9.47, 9.64, 9.21], [1.8, 4.26, 5.41], [7.09, 1.59, 6.62], [0.57, 5.35, 2.67], [4.82, 6.58, 7.51], [5.48, 5.41, 6.15], [9.31, 4.31, 6.99], [5.52, 1.19, 5.9], [9.35, 0.27, 2.21], [3.39, 6.46, 3.86], [0.06, 9.5, 7.4]], "Fe": [[2.75, 4.51, 8.74], [8.54, 8.32, 7.42], [3.31, 3.32, 6.5], [5.21, 9.86, 4.17], [2.0, 4.98, 0.89], [7.28, 5.29, 4.84], [7.28, 4.59, 7.25], [8.43, 2.19, 2.32], [7.17, 2.16, 0.12], [8.45, 2.66, 8.15], [0.56, 9.13, 3.4], [1.81, 6.97, 2.55], [5.78, 3.33, 5.81], [3.77, 8.96, 9.57], [4.99, 4.62, 8.11], [9.63, 6.89, 3.61], [1.05, 5.17, 7.09], [2.07, 2.51, 0.22], [10.14, 8.87, 1.03], [8.54, 4.95, 2.5], [6.04, 7.76, 0.81], [0.43, 2.79, 6.45], [6.97, 1.56, 4.48], [5.19, 7.21, 4.71], [3.37, 5.79, 6.0], [6.0, 1.46, 2.17], [3.38, 1.36, 8.7], [7.53, 7.67, 4.59], [1.39, 6.23, 4.76], [0.52, 7.96, 8.88], [9.8, 1.31, 4.14], [4.33, 8.36, 6.62], [0.96, 7.76, 6.54], [2.34, 9.53, 7.6], [7.78, 9.88, 3.39], [6.08, 4.7, 0.88], [4.15, 3.49, 1.99], [8.46, 4.16, 0.23], [9.58, 1.49, 0.19], [4.38, 6.52, 9.7], [2.43, 4.49, 3.44], [9.18, 6.27, 6.0], [1.85, 2.38, 4.59], [7.79, 10.01, 0.84], [3.59, 0.62, 5.86], [8.91, 0.78, 6.35], [4.38, 2.22, 4.09], [4.07, 5.92, 1.89], [3.7, 1.01, 1.45], [9.97, 6.21, 0.8], [6.54, 3.61, 3.1], [9.39, 8.89, 5.28], [4.26, 8.17, 2.61], [0.32, 3.83, 9.16], [8.2, 7.81, 2.1], [6.78, 6.89, 6.8], [0.52, 1.17, 8.24], [6.75, 9.47, 6.08], [7.63, 0.32, 8.49], [6.09, 8.32, 8.55], [2.74, 8.36, 4.75], [4.82, 2.74, 10.04], [10.0, 4.3, 4.48], [2.67, 0.41, 3.62], [5.54, 0.29, 10.08], [9.18, 5.95, 8.42], [5.83, 2.27, 8.03], [2.73, 6.94, 8.03], [1.03, 1.09, 1.98], [1.12, 0.19, 5.7], [6.39, 6.24, 2.7], [0.37, 3.44, 1.89], [2.35, 9.11, 1.75]], "Ni": [[8.28, 7.91, 9.77], [5.1, 0.1, 7.69], [2.14, 7.34, 0.24], [8.3, 3.1, 5.55], [1.63, 10.14, 9.96], [6.85, 6.01, 9.19], [4.78, 4.85, 4.18]]}}, "density": {"method": "The volume that VASP's r²SCAN gave after the learned potential's quench.", "known_error": "Against 31 measured amorphous metals it was 3% high on average, and its root-mean-square error in a change was 9%.", "g_per_cm3": 7.44}}